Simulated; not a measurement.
{"material": "amorphous SiO₂/largely crystalline HfO₂ with an oxide layer of B, at 10.9×10¹⁴ cations/cm²", "family": "thinner and thicker dipole layers between amorphous silica and largely crystalline hafnia", "design": {"dopant": "B", "codopant": null, "share": 50, "cations": 12}, "added_cations_1e14_per_cm2": {"B": 10.88}, "method": "Learned potentials made this structure. NEP89 quenched the two films, and PET-MAD relaxed them, and then, with every mass set to 25 u, melted the middle of the stack at 5000 K, held it at 3200 K for 4.5 ps, cooled it to 1400 K in 9 ps and then to 100 K, and relaxed it. r²SCAN at 500 eV (PAW, Γ point, dipole correction) then relaxed it for up to 12 steps, towards 0.12 eV/Å. Atoms tagged 0 stayed where the potentials put them, and those tagged 2 moved as one body. The undoped stacks' and crystalline oxides' values were calculated beforehand in the DFT code, with the same PAW files. A threshold shift is the vacuum step of a blank, which is the same stack with a layer of HfO₂, less this stack's. The blank's layer has as many cations as this one. What HSE06 adds to the blank is taken from a blank with eight. No cell was tested for whether bonds still join the silica to the hafnia.", "check_against_measurements": "At this dose the method failed its check. With La, Al and Y, mean shifts from the blank were 0.37 V off, where predicting no shift gives 0.29, though the three came out in the measured order. From the stack with no layer, which wasn't the check's zero, they were 0.20 V off. The measured values were interpolated or scaled from other doses, and the other elements and quantities are unchecked at this one. No measured shift was compared for B.", "limits": "There is no silicon channel, gate metal or fixed charge, and the layer was put at the interface by hand. The potentials have no explicit long-range electrostatics. PET-MAD's energies favour large dipoles more than r²SCAN's do, so it probably exaggerates differences between layers. The slab's free faces can set its gap. The melt's height is fixed by an assumed volume for each oxide, which the added thickness mostly repeats.", "note": "This is one small glass. Its step scatters from glass to glass by 0.6 to 1.2 V, depending on the layer, so only the mean of many is a prediction. A state's shares are as the DFT code divides it among the atoms, and another division would give other shares.", "zero_of_the_shifts": "The blank only adds HfO₂ to HfO₂, which should shift nothing, yet its vacuum step lies 0.41 ± 0.05 V from that of the stack with no layer, for an unknown cause. So the zero of these shifts is unsure by about that much, and those from the blank were mostly more negative than the measured ones. This layer's mean shift is negative from the blank and positive from the stack with no layer, so the calculation doesn't show which way it moves a threshold.", "threshold_shift_of_all_cells_V": {"mean": -0.184, "standard_error": 0.105, "cells": 127, "mean_from_the_stack_with_no_layer": 0.22}, "r2SCAN": {"vacuum_step_hafnia_less_silica_eV": -1.414, "slab_gap_eV": 4.104, "highest_filled_state_shares": {"Si": 0.0, "O": 0.94, "Hf": 0.02, "B": 0.04}, "lowest_empty_state_shares": {"Si": 0.0, "O": 0.39, "Hf": 0.61, "B": 0.0}, "threshold_shift_V": -0.34, "largest_force_left_eV_per_angstrom": 0.054, "dopants": {"B": {"effective_coordination_number": 3.18, "oxygen_bond_angstrom": 1.398, "share_of_its_oxygens_on_Si": 0.17, "share_of_its_oxygens_on_Hf": 0.67}}, "Si_O_Si_bridges": 45, "oxygens_on_one_Si": 6, "O_O_bonds": 0}, "structure_from_the_learned_potentials": {"cell_angstrom": [10.5, 10.5, 30.0], "elements": "Si O O O O O O O O O Si O Si O O Si Si Si O O O O Si O O O O O Si O O Si O O O Si Si O O O O O O O O Si O Si O O Si Si Si O Si Si Si Si O O Si O O Si O O O Si O O Si O O O Hf Hf Hf O O Hf Hf O O O O Hf O O O Hf O O Hf O O O Hf O O Hf Hf Hf O Hf O O O O Hf O Hf O O O Hf Hf O O O O Hf O Hf O Hf O O O O Hf O O O O O O O Hf O O O O Hf Hf O O O O B B O O O O B O B B B O O B O O O O B B O B O B B O", "tags": "101111111000101100001001001001001111110001001000101111111000110011000111211211111111222211121212121221211221222221112122212122121222112111211222111111111111111111111111111111", "positions_angstrom": [[6.706, 4.403, 11.823], [1.604, 3.578, 8.761], [8.903, 1.571, 9.931], [0.665, 3.076, 11.174], [7.52, 5.708, 12.32], [8.118, 9.603, 9.852], [7.374, 0.52, 11.872], [6.094, 4.615, 10.31], [5.577, 9.415, 10.707], [5.848, 6.997, 9.124], [1.526, 3.075, 7.228], [8.261, 9.441, 5.497], [8.406, 1.728, 11.492], [1.726, 1.472, 7.163], [9.873, 6.854, 11.764], [9.951, 6.558, 10.163], [8.939, 3.014, 6.143], [4.393, 4.19, 7.17], [9.164, 0.213, 7.62], [5.529, 4.785, 6.112], [3.539, 0.604, 10.474], [5.599, 0.946, 6.325], [9.341, 0.075, 6.002], [8.475, 6.798, 16.388], [7.541, 5.536, 7.681], [2.897, 3.779, 6.564], [6.626, 5.44, 16.407], [0.413, 10.182, 5.74], [8.28, 0.438, 8.94], [1.821, 5.382, 10.632], [4.138, 5.215, 8.403], [7.196, 8.347, 6.129], [10.048, 4.993, 9.732], [7.576, 8.341, 12.089], [1.17, 9.247, 11.001], [1.966, 8.807, 12.391], [1.558, 8.699, 9.475], [3.021, 4.642, 12.749], [1.435, 9.415, 7.98], [3.192, 10.084, 6.092], [8.231, 4.339, 5.44], [3.979, 2.052, 12.654], [5.116, 2.912, 7.866], [6.744, 0.899, 8.655], [8.421, 6.892, 9.802], [7.1, 5.345, 6.122], [7.702, 2.66, 7.167], [7.386, 6.855, 8.625], [3.17, 8.513, 9.747], [7.171, 6.848, 5.441], [0.907, 4.188, 10.063], [5.045, 5.702, 9.675], [3.108, 0.853, 12.025], [7.701, 3.144, 11.737], [4.247, 9.758, 9.857], [8.428, 7.035, 12.534], [7.134, 9.57, 11.155], [1.708, 10.411, 6.724], [7.702, 8.119, 7.658], [9.097, 1.572, 5.351], [4.088, 3.546, 13.31], [5.56, 4.091, 12.926], [4.488, 10.1, 8.321], [6.295, 1.896, 7.464], [0.546, 7.432, 9.338], [1.053, 8.9, 13.706], [5.653, 8.899, 6.147], [4.717, 10.113, 6.712], [10.487, 3.394, 6.654], [3.221, 9.839, 12.646], [2.873, 5.877, 11.732], [4.238, 6.185, 10.961], [4.662, 5.928, 24.649], [0.794, 6.196, 20.931], [5.293, 2.533, 19.111], [6.101, 9.432, 23.122], [6.303, 9.417, 17.344], [4.707, 6.652, 18.828], [0.344, 9.115, 18.444], [7.536, 0.577, 20.508], [2.346, 7.696, 20.562], [1.455, 1.0, 18.918], [3.682, 2.145, 20.417], [6.118, 6.033, 20.776], [2.22, 5.93, 24.597], [0.85, 2.431, 23.117], [9.913, 9.43, 24.648], [4.986, 0.681, 22.831], [4.554, 4.416, 19.76], [8.12, 4.242, 17.059], [4.093, 2.687, 17.587], [10.235, 7.681, 22.834], [0.722, 0.133, 17.128], [4.987, 7.68, 22.835], [2.368, 6.48, 18.723], [10.236, 4.181, 22.833], [2.669, 3.318, 16.493], [2.22, 2.431, 24.59], [9.273, 3.899, 18.738], [8.767, 4.179, 24.226], [6.104, 2.43, 23.127], [7.918, 3.962, 20.414], [9.913, 5.93, 24.648], [7.519, 7.586, 20.457], [3.464, 9.282, 20.048], [4.986, 4.179, 22.834], [2.262, 0.678, 22.635], [7.801, 2.406, 16.496], [0.852, 5.931, 23.122], [2.22, 9.434, 24.595], [3.514, 4.178, 24.223], [7.471, 2.433, 24.604], [7.514, 4.176, 22.641], [7.056, 8.25, 18.717], [2.772, 4.003, 20.627], [0.034, 2.471, 19.294], [7.514, 0.686, 22.642], [1.164, 2.524, 21.011], [7.513, 7.68, 22.641], [4.661, 9.43, 24.646], [3.514, 0.679, 24.22], [8.97, 2.215, 20.564], [6.101, 5.929, 23.124], [0.054, 6.049, 18.67], [3.515, 7.679, 24.224], [7.471, 9.434, 24.595], [6.599, 9.368, 21.078], [2.264, 4.182, 22.636], [1.155, 9.385, 21.071], [8.766, 7.68, 24.224], [9.915, 2.429, 24.646], [10.235, 0.68, 22.83], [6.83, 3.829, 18.741], [3.623, 6.08, 20.965], [4.662, 2.428, 24.649], [1.539, 1.809, 16.323], [1.479, 5.16, 16.844], [2.476, 0.42, 20.529], [7.471, 5.931, 24.597], [6.352, 7.858, 16.111], [1.59, 4.115, 18.95], [2.264, 7.68, 22.64], [0.851, 9.43, 23.121], [8.767, 0.68, 24.225], [7.766, 0.045, 16.659], [6.282, 0.728, 18.905], [3.708, 3.476, 14.865], [9.858, 4.429, 16.032], [9.934, 9.052, 19.426], [3.59, 6.867, 18.104], [2.179, 9.319, 15.915], [10.424, 9.719, 15.562], [4.336, 9.725, 16.869], [9.756, 1.608, 12.382], [1.04, 9.23, 15.002], [3.447, 7.522, 16.917], [9.282, 6.926, 15.292], [8.349, 1.234, 16.907], [7.047, 6.721, 16.27], [8.761, 7.239, 14.09], [1.558, 1.224, 12.303], [10.135, 6.383, 19.995], [9.583, 1.282, 17.644], [8.841, 5.794, 20.496], [9.603, 7.826, 20.033], [9.11, 10.067, 19.852], [0.28, 5.399, 16.1], [0.495, 1.97, 11.946], [6.432, 2.442, 20.981], [3.384, 8.847, 16.539], [0.122, 6.607, 15.484], [4.779, 5.822, 20.065], [1.284, 5.5, 18.328], [2.426, 7.261, 12.393]]}, "structure_after_r2SCAN": {"cell_angstrom": [10.5, 10.5, 30.0], "elements": "Si O O O O O O O O O Si O Si O O Si Si Si O O O O Si O O O O O Si O O Si O O O Si Si O O O O O O O O Si O Si O O Si Si Si O Si Si Si Si O O Si O O Si O O O Si O O Si O O O Hf Hf Hf O O Hf Hf O O O O Hf O O O Hf O O Hf O O O Hf O O Hf Hf Hf O Hf O O O O Hf O Hf O O O Hf Hf O O O O Hf O Hf O Hf O O O O Hf O O O O O O O Hf O O O O Hf Hf O O O O B B O O O O B O B B B O O B O O O O B B O B O B B O", "tags": "101111111000101100001001001001001111110001001000101111111000110011000111211211111111222211121212121221211221222221112122212122121222112111211222111111111111111111111111111111", "positions_angstrom": [[6.682, 4.384, 11.83], [1.604, 3.578, 8.761], [8.909, 1.563, 9.933], [0.66, 3.054, 11.161], [7.477, 5.703, 12.311], [8.112, 9.601, 9.844], [7.361, 0.522, 11.856], [6.052, 4.6, 10.327], [5.563, 9.411, 10.702], [5.848, 6.997, 9.124], [1.526, 3.075, 7.228], [8.261, 9.441, 5.497], [8.397, 1.726, 11.488], [1.726, 1.472, 7.163], [9.839, 6.84, 11.783], [9.942, 6.549, 10.18], [8.939, 3.014, 6.143], [4.393, 4.19, 7.17], [9.164, 0.213, 7.62], [5.529, 4.785, 6.112], [3.508, 0.572, 10.489], [5.599, 0.946, 6.325], [9.341, 0.075, 6.002], [8.24, 6.827, 16.381], [7.541, 5.536, 7.681], [2.897, 3.779, 6.564], [6.366, 5.493, 16.414], [0.413, 10.182, 5.74], [8.28, 0.438, 8.94], [1.812, 5.366, 10.656], [4.138, 5.215, 8.403], [7.196, 8.347, 6.129], [10.047, 4.986, 9.745], [7.554, 8.34, 12.066], [1.162, 9.24, 10.996], [1.918, 8.789, 12.406], [1.554, 8.69, 9.472], [3.05, 4.63, 12.745], [1.435, 9.415, 7.98], [3.192, 10.084, 6.092], [8.231, 4.339, 5.44], [3.976, 2.021, 12.65], [5.116, 2.912, 7.866], [6.744, 0.899, 8.655], [8.42, 6.886, 9.799], [7.1, 5.345, 6.122], [7.702, 2.66, 7.167], [7.386, 6.855, 8.625], [3.164, 8.497, 9.736], [7.171, 6.848, 5.441], [0.905, 4.179, 10.069], [5.035, 5.707, 9.679], [3.083, 0.828, 12.04], [7.703, 3.148, 11.72], [4.233, 9.746, 9.852], [8.38, 7.031, 12.532], [7.12, 9.572, 11.141], [1.708, 10.411, 6.724], [7.702, 8.119, 7.658], [9.097, 1.572, 5.351], [4.078, 3.508, 13.319], [5.567, 4.04, 12.959], [4.488, 10.1, 8.321], [6.295, 1.896, 7.464], [0.543, 7.42, 9.353], [0.955, 8.874, 13.684], [5.653, 8.899, 6.147], [4.717, 10.113, 6.712], [10.487, 3.394, 6.654], [3.169, 9.82, 12.679], [2.871, 5.873, 11.743], [4.218, 6.208, 10.952], [4.314, 5.9, 24.667], [0.436, 6.21, 20.938], [4.961, 2.503, 19.137], [5.753, 9.403, 23.14], [6.028, 9.429, 17.358], [4.387, 6.607, 18.874], [0.002, 9.116, 18.412], [7.206, 0.558, 20.524], [2.012, 7.663, 20.583], [1.121, 0.985, 18.896], [3.344, 2.096, 20.43], [5.78, 5.99, 20.811], [1.872, 5.902, 24.615], [0.502, 2.402, 23.135], [9.565, 9.402, 24.666], [4.638, 0.653, 22.849], [4.22, 4.373, 19.795], [7.801, 4.229, 17.072], [3.753, 2.641, 17.614], [9.887, 7.652, 22.852], [0.41, 0.124, 17.086], [4.639, 7.651, 22.853], [2.054, 6.424, 18.734], [9.888, 4.153, 22.851], [2.444, 3.261, 16.4], [1.872, 2.402, 24.608], [8.931, 3.879, 18.763], [8.418, 4.15, 24.244], [5.756, 2.402, 23.145], [7.57, 3.953, 20.423], [9.565, 5.901, 24.666], [7.172, 7.565, 20.464], [3.104, 9.259, 20.053], [4.638, 4.15, 22.852], [1.914, 0.649, 22.653], [7.479, 2.414, 16.464], [0.503, 5.903, 23.14], [1.872, 9.405, 24.613], [3.166, 4.149, 24.241], [7.123, 2.404, 24.622], [7.166, 4.147, 22.66], [6.725, 8.221, 18.727], [2.442, 3.957, 20.661], [-0.308, 2.451, 19.304], [7.166, 0.657, 22.66], [0.825, 2.462, 21.029], [7.165, 7.651, 22.659], [4.313, 9.401, 24.664], [3.166, 0.65, 24.238], [8.63, 2.205, 20.586], [5.752, 5.9, 23.142], [-0.264, 6.021, 18.666], [3.167, 7.65, 24.242], [7.123, 9.405, 24.613], [6.27, 9.35, 21.091], [1.916, 4.153, 22.654], [0.802, 9.355, 21.083], [8.418, 7.651, 24.242], [9.566, 2.4, 24.664], [9.887, 0.651, 22.848], [6.488, 3.804, 18.742], [3.283, 6.046, 21.004], [4.314, 2.399, 24.667], [1.324, 1.748, 16.247], [1.198, 5.038, 16.886], [2.103, 0.394, 20.53], [7.123, 5.903, 24.615], [6.125, 7.907, 16.095], [1.22, 4.094, 19.039], [1.916, 7.651, 22.658], [0.503, 9.402, 23.139], [8.419, 0.651, 24.243], [7.498, 0.051, 16.664], [5.974, 0.706, 18.909], [3.625, 3.403, 14.858], [9.55, 4.399, 16.068], [9.584, 9.046, 19.389], [3.281, 6.819, 18.134], [1.942, 9.272, 15.928], [10.203, 9.662, 15.498], [4.054, 9.698, 16.941], [9.74, 1.608, 12.39], [0.853, 9.196, 14.981], [3.175, 7.482, 16.949], [9.091, 6.923, 15.32], [8.057, 1.254, 16.872], [6.815, 6.766, 16.261], [8.64, 7.243, 14.095], [1.543, 1.226, 12.324], [9.792, 6.375, 19.983], [9.31, 1.324, 17.574], [8.503, 5.776, 20.49], [9.252, 7.821, 20.004], [8.779, 10.079, 19.82], [0.007, 5.333, 16.147], [0.479, 1.964, 11.948], [6.091, 2.416, 20.993], [3.117, 8.812, 16.584], [-0.088, 6.553, 15.548], [4.443, 5.781, 20.106], [0.971, 5.439, 18.367], [2.396, 7.246, 12.41]]}, "run_times": ["melt and quench of 2 cells with the learned potential PET-MAD, 64 runs (174 atoms): 2,327 to 4,877 s each on 4 vCPUs (AMD EPYC, Intel Xeon).", "r²SCAN relaxation, 128 runs (174 atoms): 106 to 581 s each on 16 vCPUs (AMD EPYC, Intel Xeon).", "HSE06 single point, 4 runs (174 atoms): 406 to 969 s each on 16 vCPUs (AMD EPYC, Intel Xeon)."]}